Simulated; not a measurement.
{"formula": "Ti2CoAg", "space_group": "P4/mmm", "property": "plasma frequency and Fermi velocity", "method": {"name": "r²SCAN", "program": "The DFT code and BoltzTraP2 26.3.1", "known_error": "In our tests on 28 metals, its plasma frequencies missed the measured ones by 13% in the median and were mostly too high, most of all in the magnets Fe and FeSn, at 1.7 and 2.6 times the measured."}, "notes": ["BoltzTraP2 interpolated the bands from 315 irreducible k-points. The sums over the Fermi surface are at 300 K, without spin–orbit coupling. The plasma frequency is Drude's, unscreened. All electrons are taken to have one mean free path λ, which isn't calculated. Correlations that make electrons heavier are left out.", "These are the figures of the magnetic order that is given, and can change much with that order.", "The remaining notes are on the crystal's structure and ground state.", "r²SCAN puts the magnetic metals Cr, Fe and Co too low in energy beside many of their compounds, so one that has been made can seem unstable, most of all where that element is among its competing phases.", "r²SCAN can give a metal moments that are too large, or that the real one lacks, and can choose the wrong order."], "structure": {"cell": {"a": 2.904, "c": 7.222}, "sites": [["Ti", "2g", 0, 0, 0.2132], ["Co", "1c", 0.5, 0.5, 0], ["Ag", "1d", 0.5, 0.5, 0.5]], "relaxed_in": "r²SCAN", "starting_structure": "a calculated one from the Alexandria database"}, "values": {"plasma_frequency_eV": 4.13, "rms_fermi_velocity_1e5_m_per_s": 3.53, "resistivity_times_mean_free_path_1e-16_ohm_m2": 11.0, "lowest_plasma_frequency_eV": 3.75, "highest_plasma_frequency_eV": 4.31, "resistivity_times_mean_free_path_along_best_axis_1e-16_ohm_m2": 9.85, "resistivity_times_mean_free_path_along_worst_axis_1e-16_ohm_m2": 14.5, "spin_polarisation_of_current_percent": 47}, "ground_state": {"method": "r²SCAN", "program": "dft", "energy_above_hull_meV_per_atom": 117, "magnetic_order": "ferromagnetic"}, "notes_on_the_results": {"notes": ["The plasma frequency is 4.31 eV in the ab plane and 3.75 along c, with a root mean square of 4.13.", "The resistivity times λ is 9.85 × 10⁻¹⁶ Ω m² in the ab plane and 14.5 along c, with a harmonic mean of 11.0.", "The mean plasma frequency is 3.55 eV for the majority spin and 2.12 eV for the minority spin, which add in squares. In these sums the two spins have 0.55 and 0.24 states per eV and atom, with root-mean-square velocities of 3.64 and 3.28 × 10⁵ m/s. With one relaxation time, the current's spin polarisation is 47%, in favour of the majority spin."]}, "run_times": {"this_property": ["r²SCAN single point with band energies, 3 runs (4 atoms, 4,096 k-points, spin-polarised): from 9 s (bands at 126 k-points) to 22 s (bands at 320 k-points) on 16 vCPUs, summing to 48 s.", "BoltzTraP2, band interpolation and Boltzmann transport, 2 runs (4 atoms, 11 bands): 10 s (126 irreducible k-points) and 12 s (315 irreducible k-points) on 4 vCPUs (AMD EPYC).", "Together these used 14 vCPU-minutes."]}}